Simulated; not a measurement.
{"property": "capture of carriers at a defect's level", "host": "α-quartz SiO₂", "formula": "SiO2", "space_group": "P3_221", "defect": "Al on a site of Si next to an interstitial Na", "symbol": "Al_Si–Na_i", "level": "(-1/-2)", "method": "Every value is calculated by DFT, and not measured, in our plane-wave PAW DFT code. Each is under its method's name: the screened hybrid HSE06; DD-r²SCAN, which is r²SCAN with a share of 1/ε∞ = 0.417 of unscreened exact exchange; the middle-range hybrid HISS; or plain r²SCAN, whose gap is too narrow. The cell has 144 sites, on r²SCAN's lattice, with one mean-value k-point and smooth cutoffs centred on 510 eV (HSE06 and HISS) and 540 eV (DD-r²SCAN and r²SCAN). Each charge's start came from a search of many sites, shapes and spins in r²SCAN and HSE06, on an earlier build. HSE06 relaxed those starts. To find two states that a downhill path joins, one charge's structure is then given the other charge and relaxed. Each method relaxed both states at those spins, and followed each along the line through the minima, with closed shells kept unpolarised. Lower electronic states were searched for at both minima's structures, and not at the other points. The points take a looser SCF tolerance than the default, which moved a test's energy by under 0.2 meV. Where the carrier leaves its orbital on the defect, the difference of the two curves is extended as a straight line. Levels have Kumagai and Oba's correction (Phys. Rev. B 89, 195205), and count from that method's own band edges. The ions beyond the cell are added, as a second vibration that a point charge displaces, to the relaxation energies, Huang–Rhys factors, light, barriers and cross-sections. Cross-sections follow Alkauskas, Yan and Van de Walle (Phys. Rev. B 90, 075202), on each method's anharmonic curves. All take HSE06's electron–phonon coupling with the bands within 26 meV of the edge, uncorrected for the cell's charge, and a point charge's Sommerfeld factor at HSE06's harmonic mean mass. That analysis is by our own code. There is no spin–orbit coupling, dispersion term, vibrational entropy or narrowing of the gap by vibrations.", "lab_check": {"result": "This kind missed most of the marks that were set before it was compared with measurements. Only its levels passed. The figures are HSE06's, mostly for Si, Ge and GaN, and no gate oxide or silicon nitride was checked.", "levels": "Passed in HSE06 and DD-r²SCAN, and missed in the other two. 55 of 57 were found, and missed by 0.13 eV on average (10% of the gap), and by up to 0.67. DD-r²SCAN's missed by 0.13, HISS's by 0.18 and r²SCAN's by 0.28. Differences within a host missed by 0.14 eV, which is 90% of their mean size, though those over 0.2 eV had the right sign in 93% of pairs. The only three in oxides (Ga₂O₃ and ZnO) were all about 0.4 eV too shallow (34 to 71% of their depth). HSE06's gaps of GaN and AlN are 8% too narrow, and the other hybrids' 5 to 16% too wide. Oxides' gaps may be further off.", "relaxation_energies": "Missed. 20 were too large by 0.17 eV on average (53% of the measured mean), as an offset and not a factor, and the other hybrids' were larger still. In GaN about 0.07 eV of that comes from how the measured ones are defined. Changes within a host were good to 28%, and those over 0.1 eV had the right sign in 96% of pairs. Ten phonon energies were 37% too low, largely as they leave out the ions beyond the cell.", "light": "Missed. All 16 energies were too low, by 0.45 eV on average (17%; DD-r²SCAN's missed by 12% and HISS's by 11%) and by up to 1.3 in ZnO, though changes over 0.2 eV within a host all had the right sign. Ten widths in GaN were within 11% on average, but their order was unreliable.", "cross_sections": "Missed badly. 30 of 44 got a value. The 16 that release under three times their relaxation energy were off by a median factor of 10, and by up to 10⁵. The other 14 were off by a median factor of about 6,000, and by up to 10¹⁰ or more, nearly all too low, as were all 7 at attractive centres.", "barriers": "Missed. The cross-sections' own had a value for only 11, which missed by 0.02 eV on average, or as much as their size. Of the 16 classical barriers on the curves, 8 were under 0.1 eV, and the rest were 0.12 to 2.3 eV. So a high barrier or a small cross-section here doesn't show that the real capture is slow."}, "known_error": "A random sample, of 69 levels of 25 defects, was repeated in HSE06 in a cell about twice as large, at one k-point. In gaps over 2 eV the levels moved by 0.3% of the gap on average, the relaxation energies by 1.5% of their mean and the barriers by 5% of theirs. In narrower gaps those were 1.3%, 7% and 27%, the last mostly in a few cases. Cross-sections typically moved under twofold, but at worst by over 10⁵ (in Ge). By the later, fuller set of those repeats, about one in nine distances between the minima, and one in seven Huang–Rhys factors, moved by 10% or more. Searching 26 crossings in all coordinates changed their barriers by about 20% of their mean, and lowered 5 by over 0.1 eV. In a small cell, VASP's HSE06 repeated 172 sums of the two relaxation energies to 0.3% of their mean in the wider gaps, and to 0.5% in the narrower. In one more it ended in another electronic state, and was 55% higher. A barrier that rests on an extended curve is rough. Searching 61 defects again, with three times the random moves, found a lower state at 7 of their 183 stable charges (4%).", "definitions": "Q is the mass-weighted distance along the straight line from the higher charge's minimum (x = 0) to the lower's (x = 1). A charge's relaxation energy is its energy at the other's structure above its own minimum. Its phonon energy is from the cell's curvature along Q about that minimum, and its Huang–Rhys factor counts the phonons in its relaxation. A barrier on the curves is the least classical energy at which the two states meet, with the carrier at its band's edge. Tunnelling or a crossing off the line can make a real activation energy far lower, and a repulsive centre's field adds to it. Marcus's is (released − λ)²/4λ, for the mean relaxation energy λ, where the two are within twofold. A capture is inverted if it releases more than the final charge's relaxation energy. Light's energies are vertical ones, between the level and that band's edge. They're given where they lie in the gap and both charges keep the carrier on the defect, and don't show that it glows. A width is at half height, for a Gaussian. It takes one vibration along the line for all those in the cell, and so is narrower than they would give wherever soft and stiff ones both take part. A cross-section is for direct capture by many phonons alone, into one final structure, and is the coefficient over √(3kT/m), with the density-of-states mass. It leaves out capture through excited or hydrogen-like states, other vibrations, Auger capture and light, so a real one can be far larger. The carrier is taken to be in its band, though many oxides trap holes by themselves. A host's atom between the sites, with an empty site beside it, has sometimes just swung aside by about 1 Å, with its bonds whole. A small v is a vacancy.", "notes_with_values_in_HSE06_unless_they_name_another_method": ["Some of these results are doubtful; see the notes after them."], "band_gap_eV": {"HSE06": 7.82, "DD-r²SCAN": 10.58, "HISS": 8.97, "r²SCAN": 6.61}, "level_above_valence_band_eV": {"HSE06": 7.0, "DD-r²SCAN": 9.12, "HISS": 7.92, "r²SCAN": 6.25}, "distance_between_the_minima_u½Å": {"HSE06": 7.29, "DD-r²SCAN": 7.44, "HISS": 7.49, "r²SCAN": 7.2}, "longest_move_of_an_atom_Å": {"HSE06": 1.05, "DD-r²SCAN": 1.08, "HISS": 1.07, "r²SCAN": 1.05}, "part_of_each_relaxation_energy_from_ions_beyond_the_cell_eV": 0.33, "states": [{"charge": -1, "net_spin_μB": 1, "structure_in_HSE06": "One Na lies between the sites, with 6 O at 2.18 to 2.43 Å, 2 Si at 2.70 to 2.80 Å and 1 Al at 2.82 Å. One Al lies 0.32 Å from a 4-fold site of Si, with 4 O at 1.71 to 1.79 Å. Those two atoms are 2.82 Å apart.", "relaxation_energy_eV": {"HSE06": 3.32, "DD-r²SCAN": 3.69, "HISS": 3.62, "r²SCAN": 3.28}, "phonon_energy_meV": {"HSE06": 34, "DD-r²SCAN": 36, "HISS": 35, "r²SCAN": 34}, "Huang_Rhys_factor": {"HSE06": 89.0, "DD-r²SCAN": 95.0, "HISS": 96.0, "r²SCAN": 88.0}}, {"charge": -2, "net_spin_μB": 0, "structure_in_HSE06": "One O lies between the sites, with 2 Si at 1.68 to 1.76 Å and 1 Na at 2.22 Å. One Na lies between the sites, with 6 O at 2.22 to 2.48 Å, 2 Si at 2.80 Å and 1 Al at 2.82 Å. One Al lies 0.32 Å from a 4-fold site of Si, with 4 O at 1.71 to 1.78 Å. A 2-fold site of O is empty, 1.67 Å from the O, 2.95 Å from the Na and 3.52 Å from the Al. Of the host's other atoms, these have drawn together: Si–Si from 3.06 to 2.49 Å.", "relaxation_is_a_rough_one_from_an_extended_curve_in": "HSE06", "relaxation_energy_eV": {"HSE06": 2.29, "DD-r²SCAN": 2.44, "HISS": 2.49, "r²SCAN": 1.89}, "phonon_energy_meV": {"HSE06": 50, "DD-r²SCAN": 51, "HISS": 50, "r²SCAN": 49}, "Huang_Rhys_factor": {"HSE06": 42.0, "DD-r²SCAN": 44.0, "HISS": 46.0, "r²SCAN": 35.0}}], "electron_capture": {"reaction": "Al_Si–Na_i(-1) + e⁻ → Al_Si–Na_i(-2)", "centre": "repulsive", "energy_released_eV": {"HSE06": 0.82, "DD-r²SCAN": 1.46, "HISS": 1.05, "r²SCAN": 0.36}, "Marcus's_barrier_eV": {"HSE06": 0.35, "DD-r²SCAN": 0.21, "HISS": 0.33, "r²SCAN": 0.48}, "absorbed_light_that_frees_the_carrier_eV": {"HSE06": 4.14, "DD-r²SCAN": 5.15, "HISS": 4.67, "r²SCAN": 3.64}, "doubts_on_the_cross_section": "A point charge overstates the repulsion of so heavy or weakly screened a carrier.", "direct_multiphonon_cross_section_at_300_K_cm²": {"HSE06": "under 1e-24", "DD-r²SCAN": 6.7e-24, "HISS": "under 1e-24", "r²SCAN": "under 1e-24"}, "in_HSE06": {"coupling_eV_per_u½Å": 0.09, "coupling_taken_at": "Al_Si–Na_i(-2)", "Sommerfeld_factor_at_300_K": 3.5e-05}}, "hole_capture": {"reaction": "Al_Si–Na_i(-2) + h⁺ → Al_Si–Na_i(-1)", "centre": "attractive", "energy_released_eV": {"HSE06": 7.0, "DD-r²SCAN": 9.12, "HISS": 7.92, "r²SCAN": 6.25}, "barrier_rests_on_an_extended_curve_in": "HISS", "barrier_on_the_curves_eV": {"HSE06": "not found, as too few points count", "DD-r²SCAN": "over 2.5", "HISS": "over 2.5", "r²SCAN": "not found, as too few points count"}, "Marcus's_barrier_eV": {"HSE06": 1.57, "DD-r²SCAN": "over 2.5", "HISS": 1.95, "r²SCAN": 1.3}, "emitted_light_eV": {"HSE06": 3.68, "DD-r²SCAN": 5.44, "HISS": 4.31, "r²SCAN": 2.97}, "its_width_at_0_K_eV": {"HSE06": 0.62, "DD-r²SCAN": 0.64, "HISS": 0.64, "r²SCAN": 0.61}, "doubts_on_the_cross_section": "An attractive centre often captures much faster through its hydrogen-like states.", "direct_multiphonon_cross_section_at_300_K_cm²": {"DD-r²SCAN": "under 1e-24", "HISS": "under 1e-24"}, "in_HSE06": {"coupling_eV_per_u½Å": 0.015, "coupling_taken_at": "Al_Si–Na_i(-2)", "Sommerfeld_factor_at_300_K": 130.0}}, "agreement_between_methods": {"the_level_lies": {"in the gap's upper half": "HSE06, DD-r²SCAN, HISS and r²SCAN"}, "the_lower_barrier_on_the_curves_is": {"the electron's": "DD-r²SCAN and HISS"}, "the_electron's_capture_is": {"not inverted": "HSE06, DD-r²SCAN, HISS and r²SCAN"}, "the_hole's_capture_is": {"inverted": "HSE06, DD-r²SCAN, HISS and r²SCAN"}, "range_of_λ_among_the_hybrids_as_percent_of_its_mean": 9}, "atoms_in_HSE06": {"orbital_that_takes_the_carrier": "By Löwdin's projections at x = 0.44 and one k-point, which can make like atoms differ, it has 52% on Si1 (mostly p), 13% on O5 (mostly p), 6% on O6 (mostly p) and 6% on Si3 (mostly p), and 4% on the half of the atoms that is furthest from the defect.", "bonds_and_near_distances_that_change_most_Å_from_-1_to_-2": ["O5–Si2 3.043 → 1.764", "Si1–O5 1.783 → 2.533", "Si1–Si3 3.012 → 2.491", "Si3–Si2 2.924 → 2.578", "O5–Na1 2.392 → 2.218", "Si2–O8 1.599 → 1.727"], "columns": "atom | place at x = 0, in Å from the defect's middle | move to x = 1, in Å | moments at x = 0 and 1, in μB | Bader charges likewise", "nearest_atoms": ["Na1 | -0.84 -1.12 0.18 | 0.03 -0.07 -0.06 | 0.01 0.00 | 0.88 0.88", "Al1 | 0.84 1.12 -0.18 | -0.09 0.01 -0.04 | 0.01 0.00 | 2.59 2.59", "O1 | 0.39 2.49 -1.11 | -0.03 -0.01 -0.09 | 0.00 0.00 | -1.68 -1.68", "O2 | 2.45 1.26 0.41 | -0.13 0.06 0.07 | 0.00 0.00 | -1.68 -1.68", "O3 | -0.30 0.80 1.07 | -0.21 0.06 -0.14 | 0.03 0.00 | -1.69 -1.69", "O4 | 0.80 -0.34 -1.21 | 0.05 -0.01 0.01 | 0.00 0.00 | -1.68 -1.69", "O5 | -2.59 0.51 0.07 | 0.10 -0.58 -0.88 | 0.12 0.00 | -1.69 -1.66", "Si1 | -1.84 0.93 1.63 | -0.21 -0.01 -0.15 | 0.52 0.00 | 2.61 1.98", "Si2 | -3.29 -1.54 -2.07 | 0.00 0.28 0.24 | 0.00 0.00 | 3.35 3.33", "Si3 | -4.13 0.64 -0.31 | 0.25 -0.01 0.13 | 0.03 0.00 | 3.33 3.09", "O6 | -1.56 1.62 3.17 | -0.33 0.26 -0.32 | 0.11 0.00 | -1.69 -1.69", "O7 | -5.15 0.30 0.90 | 0.10 0.07 0.13 | 0.01 0.00 | -1.68 -1.68", "O8 | -4.15 -2.67 -2.80 | -0.03 0.21 0.11 | 0.00 0.00 | -1.68 -1.66"]}, "curves_in_HSE06": {"columns": "x | Q in u½Å | the cell's energy in eV above its own minimum, of Al_Si–Na_i(-1) | of Al_Si–Na_i(-2). Brackets mark a point that the curve leaves out, as one charge's electrons are changing their state there or before it, and a dash one that wasn't obtained.", "points": ["-0.54 | -3.92 | 2.568 | (4.537)", "-0.39 | -2.87 | 1.392 | (3.442)", "-0.26 | -1.91 | 0.611 | (2.692)", "-0.14 | -1.04 | 0.174 | (2.223)", "0.00 | 0.00 | 0.000 | (1.911)", "0.11 | 0.81 | 0.089 | 1.796", "0.22 | 1.62 | 0.319 | 1.721", "0.33 | 2.43 | 0.633 | 1.619", "0.44 | 3.24 | 0.982 | 1.441", "0.56 | 4.05 | 1.332 | 1.173", "0.67 | 4.86 | 1.674 | 0.830", "0.78 | 5.67 | 2.026 | 0.459", "0.89 | 6.48 | 2.436 | 0.142", "1.00 | 7.29 | 2.989 | 0.000", "1.12 | 8.14 | 3.872 | 0.239", "1.18 | 8.60 | 4.551 | 0.634", "1.25 | 9.13 | 5.622 | 1.443", "1.32 | 9.64 | (6.997) | 2.648"]}, "host_crystal": {"primitive_cell_Å": ["4.9192 0.0000 0.0000", "-2.4596 4.2602 0.0000", "0.0000 0.0000 5.4160"], "supercell_matrix": [[-2, 1, 0], [-2, -3, 0], [2, 1, 2]], "nearest_image_Å": 13, "means_over_directions_in_r²SCAN": {"optical_permittivity": 2.4, "static_permittivity": 4.5, "mean_longitudinal_optical_phonon_meV": 124}, "masses_of_one_band_and_valley_in_HSE06": {"electron": {"density_of_states": 0.49, "harmonic_mean": 0.49}, "hole": {"density_of_states": 4.2, "harmonic_mean": 3.0}}}, "notes_on_the_results": {"notes_with_values_in_HSE06_unless_they_name_another_method": ["Al_Si–Na_i(-1) is never the lowest charge (a negative U), by at least 0.97 eV: 0 and -2 are equal at 7.52 eV from the valence band's edge.", "This Al_Si–Na_i(-2) lies 0.45 eV above the lowest that was found at that charge, and so is metastable. The level between the two charges' lowest states is at 6.56 eV from the valence band's edge.", "At the other charge's structure Al_Si–Na_i(-2) has a lower electronic state than the one whose values are given: by 0.12 eV in DD-r²SCAN (net spin 0 μB), 0.10 eV in HISS (net spin 0 μB) and 0.09 eV in r²SCAN (net spin 0 μB).", "In the search for starts this pair at -2 lay above its separated parts at every Fermi level, so there it isn't bound, and would last only while they can't move.", "In HSE06, DD-r²SCAN, HISS and r²SCAN an atom moves by over 0.6 Å, so one straight vibration describes the change only roughly.", "In r²SCAN the relaxation energy of Al_Si–Na_i(-2) is from a calculated point that the curves leave out, where the carrier has partly spread. The extended curve passes above it, at 2.09 eV, since the spreading lowers that point and the extension can overshoot.", "A level that involves a strongly relaxed state can depend on the cell. "]}, "run_times": ["HSE06 relaxation and search for lower electronic states in our DFT code, 4 runs (145 atoms): 20 to 40 s each on one H100.", "HSE06 in our DFT code: both charges' relaxations, the points of both curves, and the searches for lower electronic states (145 atoms): 179 s on one H100.", "HSE06 relaxation of the perfect supercell, and band edges in the primitive cell, in our DFT code (144 atoms): 15 s on one H200.", "HSE06 electron–phonon couplings with the band edges in our DFT code (145 atoms): 134 s on one H100.", "DD-r²SCAN in our DFT code: both charges' relaxations, the points of both curves, and the searches for lower electronic states (145 atoms): 264 s on one H100.", "DD-r²SCAN relaxation of the perfect supercell, and band edges in the primitive cell, in our DFT code (144 atoms): 14 s on one H200.", "HISS in our DFT code: both charges' relaxations, the points of both curves, and the searches for lower electronic states (145 atoms): 241 s on one H100.", "HISS relaxation of the perfect supercell, and band edges in the primitive cell, in our DFT code (144 atoms): 24 s on one H200.", "r²SCAN in our DFT code: both charges' relaxations, the points of both curves, and the searches for lower electronic states (145 atoms): 701 s on 32 vCPUs (AMD EPYC 9755).", "r²SCAN relaxation of the perfect supercell, and band edges in the primitive cell, in our DFT code (144 atoms): 10 s on 32 vCPUs (AMD EPYC)."]}